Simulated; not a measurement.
{"material": "amorphous SiO₂/largely crystalline HfO₂ with an oxide layer of 75% Ba and 25% Ge", "family": "dipole layers between amorphous silica and largely crystalline hafnia", "design": {"dopant": "Ba", "codopant": "Ge", "share": 25}, "added_cations_1e14_per_cm2": {"Ba": 5.44, "Ge": 1.81}, "method": "Learned potentials made this structure. NEP89 quenched the two films, and PET-MAD relaxed them, and then, with every mass set to 25 u, melted the middle of the stack at 5000 K, held it at 3200 K for 4.5 ps, cooled it to 1400 K in 9 ps and then to 100 K, and relaxed it. r²SCAN at 500 eV (PAW, Γ point, dipole correction) then relaxed it for up to 12 steps, towards 0.12 eV/Å. Atoms tagged 0 stayed where the potentials put them, and those tagged 2 moved as one body. The undoped stacks' and crystalline oxides' values were calculated beforehand in the DFT code, with the same PAW files. A threshold shift is the vacuum step of a blank, which is the same stack with a layer of HfO₂, less this stack's.", "check_against_measurements": "This method missed its check: for six elements, differences between mean shifts were 0.32 V off, where 0.25 was allowed and predicting no change gives 0.44. That supports a large change's direction, and not its size. The other quantities are unchecked. No measured shift was compared for Ba. No measured shift was compared for Ge.", "limits": "There is no silicon channel, gate metal or fixed charge, and the layer was put at the interface by hand. The potentials have no explicit long-range electrostatics. PET-MAD's energies favour large dipoles more than r²SCAN's do, so it probably exaggerates differences between layers. The slab's free faces can set its gap. The melt's height is fixed by an assumed volume for each oxide, which the added thickness mostly repeats.", "note": "This is one small glass. Its step scatters from glass to glass by 0.6 to 1.2 V, depending on the layer, so only the mean of many is a prediction. A state's shares are as the DFT code divides it among the atoms, and another division would give other shares.", "zero_of_the_shifts": "The blank only adds HfO₂ to HfO₂, which should shift nothing, yet its vacuum step lies 0.26 ± 0.05 V from that of the stack with no layer, for an unknown cause. So the zero of these shifts is unsure by about that much, and those from the blank were mostly more negative than the measured ones.", "threshold_shift_of_all_cells_V": {"mean": -1.152, "standard_error": 0.093, "cells": 126, "mean_from_the_stack_with_no_layer": -0.889}, "r2SCAN": {"vacuum_step_hafnia_less_silica_eV": 1.647, "slab_gap_eV": 2.51, "highest_filled_state_shares": {"O": 0.96, "Si": 0.0, "Hf": 0.04, "Ba": 0.0, "Ge": 0.0}, "lowest_empty_state_shares": {"O": 0.69, "Si": 0.27, "Hf": 0.0, "Ba": 0.04, "Ge": 0.0}, "threshold_shift_V": -3.349, "largest_force_left_eV_per_angstrom": 0.067, "dopants": {"Ba": {"effective_coordination_number": 4.33, "oxygen_bond_angstrom": 2.594, "share_of_its_oxygens_on_Si": 0.33, "share_of_its_oxygens_on_Hf": 0.62}, "Ge": {"effective_coordination_number": 3.88, "oxygen_bond_angstrom": 1.771, "share_of_its_oxygens_on_Si": 0.12, "share_of_its_oxygens_on_Hf": 0.62}}, "Si_O_Si_bridges": 45, "oxygens_on_one_Si": 6, "O_O_bonds": 0}, "structure_from_the_learned_potentials": {"cell_angstrom": [10.5, 10.5, 29.0], "elements": "O O O O O Si Si Si Si O Si Si O O O O O O O O Si Si O O Si Si O O O O Si O O Si Si O O Si O O Si Si Si Si O Si O O O O O O Si Si O O O Si O O O O O Si O O O O O Si O O Hf O Hf Hf Hf Hf O O O O O O O O O O O Hf O O O O O O O O O O O O O O Hf Hf Hf O O O O O Hf Hf Hf O O O O O Hf Hf Hf Hf Hf Hf O Hf O Hf Hf O O O O O Hf Hf O O Hf O O O Ba Ba O O O O O O O O Ge O O Ba Ba Ba Ge Ba", "tags": "011010011110010011100101011000111100001111111011100001110000000000111001221111211121211221222121121212211212212121211212122122221122111121222112111111111111111111", "positions_angstrom": [[1.5, 6.109, 8.348], [9.89, 9.399, 11.756], [8.038, 8.105, 10.486], [9.453, 1.032, 5.021], [2.094, 5.265, 14.998], [4.208, 8.184, 6.026], [9.647, 2.476, 5.816], [9.366, 5.631, 12.857], [10.271, 8.38, 12.983], [4.194, 9.458, 10.443], [8.244, 4.677, 9.158], [3.072, 6.487, 8.214], [7.533, 4.379, 7.717], [9.608, 4.304, 11.958], [8.498, 3.562, 5.402], [2.8, 2.696, 7.34], [2.133, 0.164, 11.941], [0.253, 2.038, 11.191], [5.656, 7.323, 11.338], [9.347, 2.106, 7.379], [7.524, 4.675, 6.13], [9.356, 2.86, 11.265], [7.769, 8.031, 7.459], [2.3, 1.574, 9.652], [6.704, 9.218, 7.489], [0.053, 6.772, 8.662], [7.856, 6.255, 12.431], [3.265, 4.152, 5.255], [8.193, 6.123, 5.746], [9.105, 8.671, 5.219], [1.856, 1.646, 11.276], [6.353, 0.9, 13.392], [9.146, 10.492, 9.476], [6.59, 1.772, 12.093], [9.963, 10.041, 5.532], [0.976, 9.902, 5.013], [5.645, 8.907, 6.304], [2.952, 1.328, 8.204], [6.016, 0.944, 10.662], [3.677, 9.584, 14.019], [7.21, 6.814, 11.042], [4.167, 7.877, 10.833], [9.376, 9.062, 10.274], [2.609, 9.381, 12.863], [9.573, 5.588, 9.132], [2.338, 2.895, 5.783], [8.245, 1.942, 11.986], [3.704, 6.739, 9.718], [7.12, 5.559, 9.985], [3.351, 7.867, 7.379], [0.69, 3.065, 5.651], [9.98, 10.101, 7.154], [4.397, 5.188, 5.894], [5.228, 10.44, 9.674], [6.039, 9.242, 8.942], [2.76, 2.772, 11.937], [5.934, 4.643, 5.691], [2.359, 10.478, 5.628], [3.961, 5.355, 7.462], [3.424, 9.337, 5.206], [2.252, 0.192, 7.26], [2.692, 1.472, 5.033], [4.458, 0.77, 8.468], [8.807, 7.499, 6.352], [10.143, 7.243, 7.216], [4.354, 6.725, 5.279], [0.007, 8.078, 9.604], [8.65, 3.264, 9.821], [5.863, 3.196, 12.068], [9.003, 0.622, 7.936], [7.481, 0.161, 7.506], [10.369, 6.84, 12.411], [3.9, 5.01, 23.558], [5.05, 3.258, 23.983], [0.149, 6.756, 18.664], [5.435, 3.36, 18.265], [8.937, 8.523, 16.18], [0.156, 10.302, 18.422], [10.3, 3.268, 23.987], [1.425, 10.24, 20.315], [4.203, 5.151, 18.25], [3.986, 3.051, 19.666], [2.608, 3.266, 23.934], [9.336, 8.381, 18.21], [5.371, 5.01, 22.169], [9.283, 3.322, 19.938], [7.482, 9.783, 15.924], [5.37, 8.511, 22.167], [10.297, 10.267, 23.982], [7.981, 8.572, 19.846], [7.855, 10.266, 23.933], [7.897, 8.515, 21.975], [5.371, 1.513, 22.164], [9.229, 6.708, 20.091], [2.605, 10.263, 23.93], [6.81, 10.298, 20.344], [4.547, 2.46, 16.813], [2.649, 1.518, 21.975], [1.492, 3.273, 20.289], [2.648, 8.517, 21.97], [10.38, 9.952, 16.435], [5.047, 10.262, 23.98], [5.045, 6.76, 23.982], [1.344, 5.029, 18.407], [5.343, 6.812, 18.797], [1.236, 10.268, 22.457], [2.75, 1.44, 19.9], [7.898, 5.014, 21.978], [10.296, 6.764, 23.983], [6.671, 8.296, 18.391], [7.854, 6.768, 23.933], [9.159, 8.46, 14.111], [6.489, 3.262, 22.458], [8.028, 1.517, 19.789], [1.239, 3.268, 22.459], [3.871, 10.335, 19.599], [6.701, 6.704, 20.39], [7.9, 1.517, 21.976], [3.966, 6.797, 20.245], [7.857, 3.266, 23.934], [2.834, 4.987, 19.803], [3.898, 8.511, 23.556], [9.148, 8.515, 23.561], [8.066, 4.986, 19.92], [6.485, 6.762, 22.458], [9.151, 5.014, 23.562], [2.604, 6.767, 23.926], [3.903, 1.512, 23.558], [1.474, 6.748, 20.284], [0.227, 3.204, 18.472], [6.486, 10.263, 22.457], [0.12, 8.517, 22.171], [6.79, 1.805, 18.261], [6.722, 3.37, 20.311], [1.378, 8.492, 18.354], [0.145, 3.572, 16.372], [9.152, 1.517, 23.562], [2.846, 8.553, 19.78], [0.121, 1.521, 22.171], [2.649, 5.012, 21.973], [1.234, 6.766, 22.454], [9.233, 10.272, 19.861], [6.71, 5.194, 18.27], [0.12, 5.016, 22.169], [6.354, 9.004, 13.798], [3.947, 3.296, 14.584], [1.495, 1.501, 18.313], [3.985, 8.11, 18.018], [3.091, 7.991, 12.019], [7.181, 3.863, 16.052], [9.608, 5.195, 14.381], [0.153, 6.694, 16.449], [7.72, 6.811, 16.09], [9.462, 1.569, 18.128], [7.833, 5.253, 16.799], [9.191, 5.093, 18.021], [1.221, 8.822, 13.555], [5.386, 10.337, 17.493], [2.426, 7.858, 15.925], [4.424, 3.785, 10.294], [0.483, 5.119, 15.6], [8.54, 1.725, 15.659]]}, "structure_after_r2SCAN": {"cell_angstrom": [10.5, 10.5, 29.0], "elements": "O O O O O Si Si Si Si O Si Si O O O O O O O O Si Si O O Si Si O O O O Si O O Si Si O O Si O O Si Si Si Si O Si O O O O O O Si Si O O O Si O O O O O Si O O O O O Si O O Hf O Hf Hf Hf Hf O O O O O O O O O O O Hf O O O O O O O O O O O O O O Hf Hf Hf O O O O O Hf Hf Hf O O O O O Hf Hf Hf Hf Hf Hf O Hf O Hf Hf O O O O O Hf Hf O O Hf O O O Ba Ba O O O O O O O O Ge O O Ba Ba Ba Ge Ba", "tags": "011010011110010011100101011000111100001111111011100001110000000000111001221111211121211221222121121212211212212121211212122122221122111121222112111111111111111111", "positions_angstrom": [[1.5, 6.109, 8.348], [9.673, 9.398, 11.761], [7.948, 8.085, 10.383], [9.453, 1.032, 5.021], [1.47, 5.414, 15.165], [4.208, 8.184, 6.026], [9.647, 2.476, 5.816], [9.09, 5.62, 12.861], [9.968, 8.378, 13.006], [4.076, 9.472, 10.372], [8.185, 4.705, 9.171], [3.072, 6.487, 8.214], [7.533, 4.379, 7.717], [9.464, 4.295, 11.988], [8.498, 3.562, 5.402], [2.8, 2.696, 7.34], [1.93, 0.114, 11.867], [0.154, 2.07, 11.098], [5.54, 7.384, 11.288], [9.347, 2.106, 7.379], [7.524, 4.675, 6.13], [9.246, 2.857, 11.268], [7.769, 8.031, 7.459], [2.284, 1.585, 9.648], [6.704, 9.218, 7.489], [0.038, 6.765, 8.674], [7.621, 6.232, 12.358], [3.265, 4.152, 5.255], [8.193, 6.123, 5.746], [9.105, 8.671, 5.219], [1.729, 1.623, 11.256], [6.242, 0.831, 13.331], [9.126, 10.479, 9.454], [6.538, 1.691, 12.042], [9.963, 10.041, 5.532], [0.976, 9.902, 5.013], [5.645, 8.907, 6.304], [2.952, 1.328, 8.204], [6.044, 0.815, 10.634], [3.333, 9.645, 14.086], [7.074, 6.85, 10.973], [4.045, 7.923, 10.831], [9.288, 9.043, 10.258], [2.356, 9.381, 12.874], [9.542, 5.587, 9.128], [2.338, 2.895, 5.783], [8.192, 1.871, 11.966], [3.619, 6.76, 9.731], [7.022, 5.61, 9.9], [3.351, 7.867, 7.379], [0.69, 3.065, 5.651], [9.98, 10.101, 7.154], [4.397, 5.188, 5.894], [5.19, 10.4, 9.654], [5.977, 9.198, 8.904], [2.589, 2.723, 12.009], [5.934, 4.643, 5.691], [2.359, 10.478, 5.628], [3.961, 5.355, 7.462], [3.424, 9.337, 5.206], [2.252, 0.192, 7.26], [2.692, 1.472, 5.033], [4.458, 0.77, 8.468], [8.807, 7.499, 6.352], [10.143, 7.243, 7.216], [4.354, 6.725, 5.279], [-0.039, 8.072, 9.617], [8.551, 3.285, 9.827], [5.866, 3.132, 11.894], [9.003, 0.622, 7.936], [7.481, 0.161, 7.506], [10.102, 6.835, 12.448], [3.039, 5.089, 23.548], [4.189, 3.338, 23.972], [-0.65, 6.835, 18.698], [4.621, 3.429, 18.419], [8.364, 8.565, 16.174], [-0.617, 10.379, 18.478], [9.439, 3.348, 23.976], [0.606, 10.333, 20.3], [3.395, 5.197, 18.273], [3.152, 3.156, 19.772], [1.747, 3.346, 23.923], [8.562, 8.479, 18.209], [4.51, 5.089, 22.158], [8.44, 3.411, 19.926], [6.909, 9.824, 15.905], [4.509, 8.591, 22.156], [9.436, 10.347, 23.971], [7.156, 8.648, 19.836], [6.994, 10.345, 23.922], [7.036, 8.595, 21.964], [4.51, 1.592, 22.154], [8.394, 6.777, 20.078], [1.744, 10.342, 23.919], [5.975, 10.374, 20.282], [3.725, 2.479, 16.973], [1.788, 1.598, 21.964], [0.645, 3.35, 20.273], [1.787, 8.596, 21.959], [9.804, 9.973, 16.454], [4.186, 10.341, 23.969], [4.184, 6.839, 23.971], [0.534, 5.113, 18.406], [4.525, 6.873, 18.79], [0.375, 10.347, 22.446], [1.944, 1.52, 19.909], [7.038, 5.093, 21.967], [9.435, 6.844, 23.972], [5.893, 8.315, 18.352], [6.993, 6.848, 23.922], [8.844, 8.48, 14.115], [5.628, 3.342, 22.447], [7.233, 1.578, 19.788], [0.378, 3.348, 22.448], [3.06, 10.424, 19.584], [5.858, 6.761, 20.366], [7.039, 1.597, 21.966], [3.141, 6.875, 20.24], [6.996, 3.345, 23.923], [2.002, 5.074, 19.828], [3.037, 8.59, 23.545], [8.287, 8.594, 23.55], [7.238, 5.071, 19.903], [5.624, 6.841, 22.447], [8.29, 5.094, 23.551], [1.743, 6.846, 23.915], [3.042, 1.591, 23.547], [0.646, 6.811, 20.296], [-0.567, 3.262, 18.504], [5.626, 10.343, 22.446], [-0.741, 8.596, 22.16], [6.045, 1.924, 18.233], [5.861, 3.466, 20.283], [0.592, 8.553, 18.411], [-0.521, 3.625, 16.409], [8.291, 1.596, 23.551], [2.059, 8.642, 19.81], [-0.74, 1.6, 22.16], [1.788, 5.091, 21.962], [0.373, 6.845, 22.443], [8.417, 10.335, 19.878], [5.896, 5.249, 18.194], [-0.741, 5.095, 22.158], [5.874, 8.937, 13.875], [3.204, 3.529, 14.907], [0.703, 1.577, 18.316], [3.202, 8.204, 18.033], [2.985, 8.034, 12.032], [6.428, 4.015, 15.85], [9.119, 5.224, 14.394], [-0.572, 6.789, 16.494], [7.026, 6.904, 15.994], [8.688, 1.617, 18.142], [7.04, 5.341, 16.736], [8.379, 5.168, 17.976], [0.955, 8.803, 13.494], [4.674, 10.404, 17.522], [1.646, 8.131, 16.042], [4.2, 3.859, 10.495], [-0.147, 5.201, 15.738], [7.822, 1.82, 15.657]]}, "run_times": ["melt and quench of 2 cells with the learned potential PET-MAD, 64 runs (162 atoms): 2,371 to 5,927 s each on 4 vCPUs (AMD EPYC, Intel Xeon).", "r²SCAN relaxation, 126 runs (162 atoms): 121 to 983 s each on 16 vCPUs (AMD EPYC, Intel Xeon).", "HSE06 single point, 4 runs (162 atoms): 377 to 1,024 s each on 16 vCPUs (AMD EPYC, Intel Xeon).", "r²SCAN relaxation (162 atoms): 635 s on 16 vCPUs (AMD EPYC)."]}